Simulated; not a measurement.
{"formula": "Mg2Rh5GeB2", "space_group": "P4/mbm", "property": "Bader charges", "method": {"name": "r²SCAN, with Bader's analysis of the density", "program": "our DFT code", "known_error": "In our tests on over 100 crystals, our DFT code's and VASP's mean charges of an element differed by 0.01 e in the median, and by about 0.3 e at most, in perchlorates, where our DFT code's match a calculation with all the electrons."}, "notes": ["A Bader charge is not an oxidation state: in a salt it's usually smaller, and in an alloy it also counts how the atoms share the space.", "Our own script averages the atoms' charges, and gives any maximum of the density on a bond between two like atoms of a non-metal or metalloid to those atoms.", "Electrons between the atoms, as in an electride, count as an atom's unless the density has a maximum there."], "values": {"mean_charges_e": {"Mg": 1.64, "Rh": -0.69, "Ge": 0.3, "B": -0.05}, "mean_basin_volumes_Å3": {"Mg": 5.3, "Rh": 17.7, "Ge": 12.8, "B": 7.4}}, "structure": {"cell": {"a": 9.331, "c": 2.909}, "sites": [["Mg", "4g", 0.1746, 0.6746, 0], ["Rh", "2c", 0, 0.5, 0.5], ["Rh", "8j", 0.0726, 0.2131, 0.5], ["Ge", "2a", 0, 0, 0], ["B", "4g", 0.375, 0.875, 0]], "relaxed_in": "r²SCAN", "starting_structure": "a measured one from the Crystallography Open Database"}, "ground_state": {"method": "r²SCAN", "program": "our DFT code", "energy_above_hull_meV_per_atom": 0, "magnetic_order": "none"}, "run_times": {"this_property": ["Our DFT code, r²SCAN single point with Bader charges (20 atoms, 352 k-points): 18 s on 16 vCPUs (AMD EPYC)."]}}